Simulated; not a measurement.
{"formula": "Sr2PtCuP2", "space_group": "P-6m2", "property": "Bader charges", "method": {"name": "r²SCAN, with Bader's analysis of the density", "program": "our DFT code", "known_error": "In our tests on over 100 crystals, our DFT code's and VASP's mean charges of an element differed by 0.01 e in the median, and by about 0.3 e at most, in perchlorates, where our DFT code's match a calculation with all the electrons."}, "notes": ["Sites are numbered by element in the order of the structure's list, and are given only where an element's atoms differ by 0.05 e or more.", "A Bader charge is not an oxidation state: in a salt it's usually smaller, and in an alloy it also counts how the atoms share the space.", "Our own script averages the atoms' charges, and gives any maximum of the density on a bond between two like atoms of a non-metal or metalloid to those atoms.", "Electrons between the atoms, as in an electride, count as an atom's unless the density has a maximum there.", "The values leave out spin–orbit coupling."], "structure": {"cell": {"a": 4.093, "c": 8.845}, "sites": [["Sr", "2g", 0, 0, 0.2523], ["Pt", "1c", "1/3", "2/3", 0], ["Cu", "1f", "2/3", "1/3", 0.5], ["P", "1d", "1/3", "2/3", 0.5], ["P", "1e", "2/3", "1/3", 0]], "relaxed_in": "r²SCAN", "starting_structure": "a calculated one from the Open Quantum Materials Database"}, "values": {"mean_charges_e": {"Sr": 1.43, "Pt": -0.88, "Cu": -0.06, "P": -0.96}, "charges_of_unlike_sites_e": {"P1": -1.3, "P2": -0.62}, "mean_basin_volumes_Å3": {"Sr": 18.3, "Pt": 25.5, "Cu": 17.4, "P": 24.5}}, "ground_state": {"method": "r²SCAN", "program": "our DFT code", "energy_above_hull_meV_per_atom": 8, "magnetic_order": "none"}, "run_times": {"this_property": ["Our DFT code, r²SCAN single point with Bader charges (6 atoms, 864 k-points): 24 s on 4 vCPUs (AMD EPYC)."]}}